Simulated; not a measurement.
{"formula": "Na3WO4F", "space_group": "Pnma", "property": "Bader charges", "method": {"name": "r²SCAN, with Bader's analysis of the density", "program": "our DFT code", "known_error": "In our tests on over 100 crystals, our DFT code's and VASP's mean charges of an element differed by 0.01 e in the median, and by about 0.3 e at most, in perchlorates, where our DFT code's match a calculation with all the electrons."}, "notes": ["A Bader charge is not an oxidation state: in a salt it's usually smaller, and in an alloy it also counts how the atoms share the space.", "Our own script averages the atoms' charges, and gives any maximum of the density on a bond between two like atoms of a non-metal or metalloid to those atoms.", "The values leave out spin–orbit coupling.", "The remaining notes are on the crystal's structure and ground state.", "In a wide-gap oxide of Ti, V, Nb, Ta, Mo or W, the gap in r²SCAN is typically 0 to 15% below the measured edge of absorption, by our tests."], "values": {"mean_charges_e": {"Na": 0.9, "W": 2.91, "O": -1.18, "F": -0.89}, "mean_basin_volumes_Å3": {"Na": 8.5, "W": 12.2, "O": 20.2, "F": 14.9}}, "structure": {"cell": {"a": 5.551, "b": 7.505, "c": 12.834}, "sites": [["Na", "4c", 0.2252, 0.25, 0.1079], ["Na", "8d", 0.2234, 0.5414, 0.8199], ["W", "4c", 0.2091, 0.25, 0.5844], ["O", "4c", 0.3244, 0.25, 0.4553], ["O", "4c", 0.3872, 0.25, 0.9205], ["O", "8d", 0.1887, 0.5567, 0.1512], ["F", "4c", 0.0051, 0.25, 0.2686]], "relaxed_in": "r²SCAN", "starting_structure": "a calculated one from the Materials Project"}, "ground_state": {"method": "r²SCAN", "program": "our DFT code", "energy_above_hull_meV_per_atom": 19, "magnetic_order": "none"}, "run_times": {"this_property": ["Our DFT code, r²SCAN single point with Bader charges (36 atoms, 105 k-points): 16 s on 16 vCPUs (AMD EPYC)."]}}